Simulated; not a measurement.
{"formula": "C18H18S4", "space_group": "P2_1/c", "property": "effective masses", "method": {"name": "r²SCAN+rVV10 without spin–orbit coupling or phonons, as the bare bands' conductivity masses, averaged over each edge's carriers at 300 K", "program": "The DFT code and BoltzTraP2 26.3.1"}, "notes": ["A carrier's mass is the harmonic mean over directions.", "The distance to the next band is the least at one k-point, among the states within 0.1 eV of the edge.", "A density-of-states mass gives the effective density of states at 300 K, and can lie under the conductivity mass where a band isn't parabolic.", "Values are capped at 50 mₑ. A heavier mass is only rough, and the interpolation's noise can make it far too light.", "The remaining notes are on the crystal's structure and ground state.", "In a crystal of molecules, the gap in r²SCAN+rVV10 was typically 35 to 45% narrower than by G₀W₀ in our tests."], "values": {"electron_mass_mₑ": 9.8, "electron_masses_by_direction_mₑ": {"along b": 6.5, "at 7° from the normal to the ab plane": 11, "at 7° from a": 17}, "electron_density_of_states_mass_mₑ": 6.9, "effective_density_of_conduction_states_at_300_K_per_cm3": 4.6e+20, "conduction_bottom_at": "Γ", "distance_to_the_next_conduction_band_eV": 0.0, "hole_mass_mₑ": 6.9, "hole_masses_by_direction_mₑ": {"along c": 2.5, "normal to the bc plane": "over 50", "along b": "over 50"}, "hole_density_of_states_mass_mₑ": 13, "effective_density_of_valence_states_at_300_K_per_cm3": 1.1e+21, "valence_top_at": "Γ", "distance_to_the_next_valence_band_eV": 0.0}, "structure": {"cell": {"a": 10.987, "b": 7.035, "c": 12.527, "beta": 123.9}, "sites": [["C", "4e", 0.0108, 0.0482, 0.3517], ["C", "4e", 0.0486, 0.5521, 0.0638], ["C", "4e", 0.2387, 0.1469, 0.3257], ["C", "4e", 0.3244, 0.6559, 0.5173], ["C", "4e", 0.3696, 0.6986, 0.436], ["C", "4e", 0.3891, 0.2163, 0.3803], ["C", "4e", 0.4224, 0.6767, 0.6496], ["C", "4e", 0.4358, 0.2397, 0.7994], ["C", "4e", 0.4892, 0.2374, 0.5135], ["H", "4e", 0.0317, 0.5972, 0.8349], ["H", "4e", 0.0652, 0.6991, 0.0459], ["H", "4e", 0.0648, 0.6138, 0.2418], ["H", "4e", 0.1572, 0.4857, 0.1193], ["H", "4e", 0.2139, 0.6053, 0.4785], ["H", "4e", 0.2946, 0.6845, 0.3327], ["H", "4e", 0.3586, 0.2562, 0.6965], ["H", "4e", 0.3866, 0.6407, 0.7121], ["H", "4e", 0.457, 0.1985, 0.578], ["S", "4e", 0.1343, 0.0528, 0.1802], ["S", "4e", 0.1817, 0.1765, 0.4285]], "relaxed_in": "r²SCAN+rVV10", "starting_structure": "a measured one from the Crystallography Open Database"}, "ground_state": {"method": "r²SCAN+rVV10", "program": "dft", "energy_above_hull_meV_per_atom": 139, "magnetic_order": "none"}, "notes_on_the_results": {"notes": ["Holes, whose edge lies at Γ: 2.47 mₑ along c, 58 normal to the bc plane and 65 along b, with a harmonic mean of 6.85. Their density-of-states mass, with all bands and valleys, is 12.5 mₑ. At the edge's own wavevector, the next band lies 0.03 eV lower. Among the states within 0.1 eV of the edge, that vertical distance falls to zero."], "on_the_method": {"known_error": "We have no test on crystals of molecules or on bands as narrow as its electrons' and holes', whose masses depend strongly on the functional, and whose real carriers often hop as small polarons."}}, "run_times": {"this_property": ["r²SCAN+rVV10 single point with band energies, 6 runs (80 atoms, 18 k-points): from 16 s (bands at 5 k-points) to 4.1 min (bands at 320 k-points) on 16 vCPUs, summing to 9.0 min.", "BoltzTraP2, band interpolation and Boltzmann transport (80 atoms, 8 bands, 438 irreducible k-points): 12 s on 4 vCPUs (AMD EPYC).", "Together these used 2.4 vCPU-hours."]}}